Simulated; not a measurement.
{"formula": "AgGeNbO5", "space_group": "C2/c", "property": "surface energy and band edges", "of": {"face": "(1 1 0)", "termination": "O, with AgGeO at 0.27 Å beneath it as cut"}, "method": {"name": "r²SCAN on a slab, with HSE06 for the band edges that are marked so", "program": "dft", "known_error": "In our tests on ten faces, ionisation energies were on average 0.4 eV off in HSE06 and 0.8 in r²SCAN, and up to 1.1 and 1.7 too low (MgO), and seven faces' affinities 0.3 and 0.4 eV off on average, and up to 0.9 and 1.2; the surface energy is untested."}, "notes": ["The cut breaks 9.8 Ag–O (2.52 to 2.57 Å) and 4.9 Ge–O (1.75 Å) bonds per nm², for the two new faces together.", "The slab is bare and stoichiometric. A learned potential (PET-OMat) chose its cut and starting positions, from which r²SCAN relaxed it, with its middle held. A reconstruction may have been missed.", "The remaining notes are on the crystal's structure and ground state.", "r²SCAN puts Cu's and Ag's filled d levels too high, so such a compound's gap is typically 0.8 to 1.5 eV too narrow, and can close."], "caution": "Some of these results are doubtful; see the notes after them.", "values": {"surface_energy_J_per_m2": 0.8, "ionisation_energy_eV": 6.43, "electron_affinity_eV": 4.32, "ionisation_energy_hse06_eV": 7.33, "electron_affinity_hse06_eV": 4.05, "gap_at_face_eV": 2.11, "tensile_surface_stress_averaged_over_directions_N_per_m": -1.1, "outer_atoms_move_out_from_slab_middle_A": {"O": -0.14}}, "structure": {"cell": {"a": 6.872, "b": 9.044, "c": 7.458, "beta": 114.95}, "sites": [["Ag", "4e", 0, 0.3287, 0.25], ["Ge", "4e", 0, 0.6853, 0.25], ["Nb", "4a", 0, 0, 0], ["O", "4e", 0, 0.0629, 0.25], ["O", "8f", 0.0988, 0.2029, 0.6147], ["O", "8f", 0.1987, 0.4327, 0.9109]], "relaxed_in": "r²SCAN", "starting_structure": "a calculated one from the Alexandria database", "slab": {"atoms": 64, "thickness_A": 20.5, "surface_cell": {"a": 5.68, "b": 7.46, "gamma": 104.8}}}, "ground_state": {"method": "r²SCAN", "program": "dft", "energy_above_hull_meV_per_atom": 25, "magnetic_order": "none"}, "notes_on_the_results": {"notes": ["Relaxing forms new Ge–O bonds of 1.84 Å in place of severed ones.", "Relaxed in a learned potential, the crystal itself gains a little by distorting, which may have lowered this surface energy by up to 0.04 J/m².", "The surface stress isn't converged with thickness: a thinner slab gives -1.5 N/m."]}, "run_times": {"this_property": ["The learned potential PET-OMat, first guess at the structure, which DFT may not use (16 atoms): 13 s on 4 vCPUs (AMD EPYC).", "The learned potential PET-OMat, screening and relaxations of candidate slabs, 4 runs (at most 128 atoms): from 3.2 min (1 face) to 23 min (15 faces) on 16 vCPUs (AMD EPYC), summing to 36 min.", "r²SCAN relaxation in a fixed cell, 4 runs (cell with vacuum): from 31 s (64 atoms, 6 k-points, 10 steps) to 84 s (96 atoms, 6 k-points, 12 steps) on 16 vCPUs, summing to 3.5 min.", "r²SCAN single point, 17 runs: from 5 s (32 atoms, 30 k-points) to 9.2 min (128 atoms, 35 k-points, cell with vacuum) on 16 vCPUs, summing to 24 min.", "r²SCAN single point, 3 runs (16 atoms): from 18 s to 24 s (both of those: 60 k-points) on 4 vCPUs (Intel Xeon), summing to 61 s.", "r²SCAN single point with band energies, 2 runs (cell with vacuum): 35 s (64 atoms, 12 k-points, bands at 29 k-points) and 99 s (96 atoms, 9 k-points, bands at 14 k-points) on 16 vCPUs.", "r²SCAN single point with band energies, 2 runs (16 atoms, 45 k-points, bands at 1 k-point): 11 to 13 s each on 4 vCPUs (Intel Xeon).", "HSE06 single point with band energies (16 atoms, 45 k-points, bands at 3 k-points): 16 s on 16 vCPUs (AMD EPYC).", "HSE06 single point, 2 runs (cell with vacuum): 52 s (64 atoms, 4 k-points) and 1.8 min (48 atoms, 6 k-points) on 16 vCPUs.", "Together these used 18 vCPU-hours.", "These runs were for 5 cuts of its faces together."]}}